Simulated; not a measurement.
{"formula": "CaMgSi2O6", "space_group": "C2/c", "property": "a first look at the mean thermal expansion and, from orthorhombic up, each axis's", "method": {"name": "quasi-harmonic phonons in a learned potential, starting from the crystal as relaxed in r²SCAN", "program": "the learned potential PET-OMAD", "settings": {"potential": "PET-OMAD"}, "run_in": "PET-OMAD", "by_quantity": ["bulk modulus: PET-OMAD, Reuss's bound at 300 K, on a structure that the potential relaxed and DFT didn't", "Grüneisen parameter: PET-OMAD, quasi-harmonic to first order, on a structure that the potential relaxed and DFT didn't, at 300 K", "heat capacity: PET-OMAD, quasi-harmonic to first order, at constant pressure, on a structure that the potential relaxed and DFT didn't, at 300 K", "linear thermal expansion: PET-OMAD, quasi-harmonic to first order, on a structure that the potential relaxed and DFT didn't, at 300 K; a mean over directions", "mean linear thermal expansion: PET-OMAD, quasi-harmonic to first order, on a structure that the potential relaxed and DFT didn't; a mean over directions"], "in_general": "The potential, not DFT, relaxes the crystal, whose phonons are calculated with it pulled and pushed. Grüneisen's relation gives the expansion, at the volume of 0 K. A potential's phonons can change erratically with strain. Which axis expands most is often wrong. The potential gives the forces and stresses. Our own scripts relax the crystal and take its compliance and force constants by finite differences, phonopy interpolates those, and the scripts sum over the modes.", "caveats": ["This first-order formula was chosen here over the full quasi-harmonic one because it matched measured expansions better, and this crystal may have been among those compared."]}, "values": {"mean_linear_thermal_expansion_at_300_K_by_a_learned_potential_in_10⁻⁶/K": 8.4, "mean_linear_thermal_expansion_from_300_to_1000_K_by_a_learned_potential_in_10⁻⁶/K": 10.0, "mean_Grüneisen_parameter_at_300_K_by_a_learned_potential": 0.94, "thermal_pressure_coefficient_at_300_K_by_a_learned_potential_in_MPa/K": 2.4, "Reuss_bulk_modulus_at_300_K_by_a_learned_potential_in_GPa": "93.2 (and 100.2 at 0 K without vibrations)", "heat_capacity_at_constant_pressure_at_300_K_by_a_learned_potential_in_J/(K·mol_of_atoms)": 17.1, "thermal_expansion_along_a_at_300_K_by_a_learned_potential_in_10⁻⁶/K": null, "thermal_expansion_along_b_at_300_K_by_a_learned_potential_in_10⁻⁶/K": null, "thermal_expansion_along_c_at_300_K_by_a_learned_potential_in_10⁻⁶/K": null}, "structure": {"cell": {"a": 9.759, "b": 8.907, "c": 5.26, "beta": 105.99}, "sites": [["Ca", "4e", 0, 0.1993, 0.25], ["Mg", "4e", 0, 0.5913, 0.25], ["Si", "8f", 0.2136, 0.0935, 0.7691], ["O", "8f", 0.1156, 0.4123, 0.1425], ["O", "8f", 0.1382, 0.2505, 0.6799], ["O", "8f", 0.1494, 0.0174, 0.0028]], "relaxed_in": "r²SCAN", "starting_structure": "a measured one from the Crystallography Open Database"}, "notes_on_the_results": {"notes": ["Thermal expansion, quasi-harmonic to first order, in the learned potential PET-OMAD, which learned PBEsol. The potential itself relaxed the crystal, to 11.02 Å³ per atom, and every value here is for that structure, which DFT didn't relax. The phonons are on a dense mesh, with the crystal pulled and pushed a little. This tool gives the axes only where the symmetry is clearly orthorhombic or higher. It leaves out electrons, spins, defects, melting and other changes of phase, and any anharmonicity beyond the modes' shift with strain.", "At 300 K the mean linear coefficient is 8.4 × 10⁻⁶/K. The mean coefficient is 3.5 at 100 K, 6.8 at 200 K, 9.3 at 400 K, 9.8 at 500 K, 10.3 at 700 K, 10.7 at 1000 K and 10.8 at 1300 K, and averages 10.0 from 300 to 1000 K. The modes and the stiffness are kept as at 0 K, so a real crystal's coefficient usually rises further when hot.", "At 300 K the coefficient is the mean Grüneisen parameter, 0.94, times the heat capacity, 2.54 J/(K cm³), over three times the bulk modulus, 95.5 GPa by Reuss's bound, all at the volume that zero-point motion gives at 0 K. The first two multiply to the thermal pressure coefficient, by which the pressure rises at fixed volume: 2.40 MPa/K.", "The lowest third of the modes, at 197 cm⁻¹ on average and with 49% of their kinetic energy on O, have a Grüneisen parameter of 1.14, and add 4.6 × 10⁻⁶/K to the mean coefficient. For the middle third (377 cm⁻¹, 65% on O) those are 0.90 and 3.0, and for the highest (799 cm⁻¹, 66% on O) 0.52 and 0.8.", "Zero-point motion changes the static crystal's volume by +0.89%, and warming to 300 K by a further +0.43%. That takes the bulk modulus from the static crystal's 100.2 GPa to 93.2. The heat capacity at 300 K is 17.0 J/(K·mol of atoms) at constant volume, and 17.1 at constant pressure."]}, "run_times": {"this_calculation": ["The learned potential PET-OMAD, relaxation (20 atoms): 15 s on 4 vCPUs (AMD EPYC).", "The learned potential PET-OMAD, relaxation, and quasi-harmonic phonons in supercells (20-atom unit cell): 1.9 min on 4 vCPUs (AMD EPYC).", "Together these used 8.5 vCPU-minutes."]}}